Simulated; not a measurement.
{"formula": "CeCoSb2", "space_group": "P4/nmm", "property": "Mössbauer parameters", "of": {"nucleus": "121Sb"}, "method": {"name": "r²SCAN", "program": "dft", "known_error": "In our tests its isomer shifts missed 16 measured ones by 0.5 mm/s on average, and its quadrupole couplings missed 83 measured ones of various elements, three of them Sb's, by 10% in the median."}, "notes": ["The parameters are for atoms at rest. Velocities are for the γ ray of 37.13 keV. The coupling is eQVzz, for the ground level's tabulated quadrupole moment Q of −543 mb (Stone, IAEA, INDC(NDS)-0833, 2021). A site's number counts its element's sites in the structure's order.", "The hyperfine field rests on the calculated magnetic order, leaves out its orbital and dipolar parts, and isn't given as a value. At Sb in Pd₂MnSb it was 15% too large (Phys. Rev. C 13, OSTI 7362589).", "The isomer shift is against InSb, from the density at the nucleus by a straight line that is fitted to the measured shifts of 16 sites. In our tests that line put InSb itself at +0.47 mm/s, and not at zero. How well it ranks similar crystals hasn't been tested.", "Spin–orbit coupling is left out, which can move the gradients at and beside Ce and Sb. In our tests it moved some heavy elements' by next to nothing, and Bi's in Bi₂Se₃ by over half.", "The gradients are those of the magnetic state, whose order, uneven filling of the orbitals or slight distortion can give a site a gradient or an asymmetry that the structure's symmetry forbids.", "The remaining notes are on the crystal's structure and ground state.", "r²SCAN leaves the 4f electron of trivalent Ce at the Fermi level, which can make an insulator a metal. A partly filled 4f shell has several states in r²SCAN, and a calculation can end in one that is up to 0.1 eV per atom above the lowest. r²SCAN puts the magnetic metals Cr, Fe and Co too low in energy beside many of their compounds, so one that has been made can seem unstable, most of all where that element is among its competing phases.", "r²SCAN can give a metal moments that are too large, or that the real one lacks, and can choose the wrong order."], "caution": "The crystal's structure or ground state is in some doubt; see the notes after the results.", "values": {"sites": {"Sb1": {"isomer_shift_mm_per_s": -1.11, "quadrupole_coupling_mm_per_s": 16.19, "Vzz_1e21_V_per_m2": -36.9, "asymmetry": 0, "Vzz_axis": "along c", "contact_hyperfine_field_T": null}, "Sb2": {"isomer_shift_mm_per_s": 1.61, "quadrupole_coupling_mm_per_s": -2.0, "Vzz_1e21_V_per_m2": 4.57, "asymmetry": 0, "Vzz_axis": "along c", "contact_hyperfine_field_T": null}}, "mean_isomer_shift_mm_per_s": 0.25}, "structure": {"origin_choice": 2, "cell": {"a": 4.391, "c": 9.708}, "sites": [["Ce", "2c", 0.25, 0.25, 0.2362], ["Co", "2a", 0.75, 0.25, 0], ["Sb", "2b", 0.75, 0.25, 0.5], ["Sb", "2c", 0.25, 0.25, 0.8653]], "relaxed_in": "r²SCAN", "starting_structure": "a calculated one from the Materials Project"}, "ground_state": {"method": "r²SCAN", "program": "dft", "energy_above_hull_meV_per_atom": 65, "magnetic_order": "ferrimagnetic", "kind_of_order_is_decided_in_this_method": false}, "notes_on_the_results": {"notes": ["At Sb1 the calculation gives a contact hyperfine field of +9.2 T, counted as positive along the crystal's net spin moment.", "At Sb2 the calculation gives a contact hyperfine field of +17.1 T, counted as positive along the crystal's net spin moment.", "By Löwdin's projections, Sb1's valence shell holds 1.67 s and 3.37 p electrons, of which the p orbital along the axis of Vzz holds 1.36 electrons, and the two across it 1.00 each on average; Sb2's valence shell holds 1.53 s and 3.70 p electrons, of which the p orbital along the axis of Vzz holds 1.23 electrons, and the two across it 1.24 each on average. These counts move charge from anions to cations, so they compare only between sites with like neighbours, and to about 0.03 electron. In our tests such counts followed large changes of a gradient, but not always those of about 10%. In a few test crystals an s electron was worth about −19 mm/s of shift, and a p electron +1.", "The remaining notes are on the crystal's structure and ground state.", "The magnetic order is undecided, since the lowest states are too close to rank with confidence."]}, "run_times": {"this_property": ["r²SCAN single point with electric field gradients, 2 runs (8 atoms, spin-polarised): 79 s (1,000 k-points) and 96 s (2,028 k-points) on 16 vCPUs (AMD EPYC).", "r²SCAN single point (8 atoms, 512 k-points, spin-polarised): 4.1 min on 4 vCPUs (Intel Xeon).", "Together these used 63 vCPU-minutes."]}}